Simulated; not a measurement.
{"formula": "AlCr5S8", "space_group": "F-43m", "property": "relaxed structure and formation energy", "method": {"name": "r²SCAN", "program": "dft", "known_error": "On compounds other than oxides and halides in our tests, it missed measured formation enthalpies by 0.06 eV per atom and volumes by 1.6% on average. Its competing phases and elements may have used any of our builds. Put on one zero, their energies agreed within 0.13 meV per atom in nine of ten, but about one magnetic run in fifty ended in another state."}, "notes": ["A learned potential took the relaxation's first steps, and DFT finished it. No distortion of lower symmetry was looked for, except any that an order of spins or orbitals brings, so the crystal may be unstable against one.", "The hull is built from a list of measured and predicted phases of these elements, in the same method. Most of those were relaxed by a learned potential and then loosely by DFT, which in a few left the potential's cell as it was.", "In our tests the cohesive energies of 22 transition metals missed by 0.4 eV per atom on average, and a compound carries its elements' errors in proportion.", "A label such as Cr1 counts that element's sites, in the structure's order.", "The formation energy is relative to fcc Al, antiferromagnetic bcc Cr and orthorhombic S₈.", "r²SCAN can choose the wrong magnetic order, or give one to a crystal that really has none."], "caution": "Some of these results are doubtful; see the notes after them.", "structure": {"cell": {"a": 10.056}, "sites": [["Al", "4a", 0, 0, 0], ["Cr", "4c", 0.25, 0.25, 0.25], ["Cr", "16e", 0.6222, 0.6222, 0.6222], ["S", "16e", 0.3853, 0.3853, 0.3853], ["S", "16e", 0.8683, 0.8683, 0.8683]], "relaxed_in": "r²SCAN", "before_relaxation": {"source": "a calculated one from the Open Quantum Materials Database", "space_group": "F-43m", "cell": {"a": 10.045}, "sites": [["Al", "4a", 0, 0, 0], ["Cr", "4c", 0.25, 0.25, 0.25], ["Cr", "16e", 0.6225, 0.6225, 0.6225], ["S", "16e", 0.3852, 0.3852, 0.3852], ["S", "16e", 0.8677, 0.8677, 0.8677]]}}, "values": {"formation_energy_eV_per_atom": -1.078, "energy_above_hull_meV_per_atom": 0, "cohesive_energy_eV_per_atom": 4.27, "band_gap_eV": 0.57, "gap_is_direct": false, "least_direct_gap_eV": 0.83, "density_g_per_cm3": 3.55, "volume_Å3_per_atom": 18.16, "magnetic_order": "ferromagnetic", "kind_of_order_is_decided_in_this_method": true, "net_moment_μB_per_formula_unit": 17.0, "dimensions_of_bonding": 3, "is_polar": false, "nearest_neighbours_Å": {"Al–S": 2.29, "Cr–S": 2.36}, "neighbours": {"Al": "4 S at 2.29 Å [AlS₄ tetrahedron]", "Cr1": "4 S at 2.36 Å [CrS₄ tetrahedron]", "Cr2": "6 S (3 at 2.38 and 3 at 2.48 Å) [CrS₆ octahedron, angles 85 to 94°]", "S1": "4 Cr (1 at 2.36 and 3 at 2.38 Å)", "S2": "1 Al at 2.29 Å and 3 Cr at 2.48 Å"}, "shortest_distances_of_other_pairs_Å": {"Cr–Cr": 3.47}, "lowest_mixture_of_other_formulas": [{"formula": "Cr5S6", "space_group": "P-31c", "share_of_atoms": 0.393, "formation_energy_eV_per_atom": -0.976, "structure_is_from": "the Materials Project"}, {"formula": "AlCrS3", "space_group": "Pnma", "share_of_atoms": 0.357, "formation_energy_eV_per_atom": -1.166, "structure_is_by_analogy": true}, {"formula": "Cr3S4", "space_group": "C2/m", "share_of_atoms": 0.25, "formation_energy_eV_per_atom": -1.019, "structure_is_from": "the Materials Project"}], "energy_above_that_mixture_meV_per_atom": -24}, "notes_on_the_results": {"notes": ["Through its 4 S, Al shares corners with 12 Cr. Through its 4 S, Cr1 shares corners with 12 Cr (Cr–S–Cr 123°). Through its 6 S, Cr2 shares edges with 6 Cr, and corners with 3 Al and 3 Cr (Cr–S–Cr 123°).", "Learned potentials relaxed some other structures of this formula and put them higher, and DFT didn't calculate them. The nearest are in space groups Cm and C2/m, and are estimated to lie about 135 and 195 meV per atom higher.", "The relaxed crystal is itself among the listed phases, one from OQMD.", "The band gap runs from the top of the valence bands at a point near k = (0.67, 0.5, 0.33) in the majority spin to the bottom of the conduction bands at Γ in the other. The least direct gap within one spin lies at W. Here k is in the reciprocal axes of the conventional cell.", "Without a U, the gap in r²SCAN of a compound with moments on an open d shell can be several times too narrow."]}, "run_times": {"relaxation_and_ground_state": ["The learned potential PET-OMat, first guess at the structure, which DFT may not use (14 atoms): 8 s on 4 vCPUs (Intel Xeon).", "r²SCAN single point, 8 runs (spin-polarised): from 9 s (14 atoms, 4×4×4 k-mesh, light settings) to 32 s (28 atoms, 32 k-points, light settings) on 4 vCPUs (AMD EPYC), summing to 2.1 min.", "r²SCAN single point, 4 runs (28 atoms, spin-polarised): from 13 s (32 k-points, light settings) to 15 s (108 k-points) on 16 vCPUs (AMD EPYC), summing to 57 s.", "r²SCAN relaxation (14 atoms, 4×4×4 k-mesh, spin-polarised, 6 steps): 20 s on 4 vCPUs (AMD EPYC).", "r²SCAN relaxation (28 atoms, 32 k-points, spin-polarised, 6 steps): 18 s on 16 vCPUs (AMD EPYC).", "r²SCAN single point with band energies, 2 runs (14 atoms, 6×6×6 k-mesh, spin-polarised): 15 s (bands at 33 k-points) and 17 s (bands at 35 k-points) on 16 vCPUs (AMD EPYC).", "Together these used 39 vCPU-minutes."]}}